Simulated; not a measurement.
{"formula": "YVF5", "space_group": "C2/c", "property": "Bader charges", "method": {"name": "r²SCAN+U (U = 1 eV on V), with Bader's analysis of the density", "program": "our DFT code", "known_error": "In our tests on over 100 crystals, our DFT code's and VASP's mean charges of an element differed by 0.01 e in the median, and by about 0.3 e at most, in perchlorates, where our DFT code's match a calculation with all the electrons."}, "notes": ["A Bader charge is not an oxidation state: in a salt it's usually smaller, and in an alloy it also counts how the atoms share the space.", "Our own script averages the atoms' charges, and gives any maximum of the density on a bond between two like atoms of a non-metal or metalloid to those atoms.", "The remaining notes are on the crystal's structure and ground state.", "In our tests on five chlorides and bromides, the gap in r²SCAN with a U was up to 1.5 eV too narrow. We have tested no fluoride, whose gap may be several eV too narrow.", "r²SCAN+U can choose the wrong magnetic order, or give one to a crystal that really has none."], "caution": "The crystal's structure or ground state is in some doubt; see the notes after the results.", "structure": {"cell": {"a": 9.117, "b": 6.698, "c": 7.598, "beta": 114.3}, "sites": [["Y", "4e", 0, 0.45, 0.25], ["V", "4a", 0, 0, 0], ["F", "4e", 0, 0.1168, 0.25], ["F", "8f", 0.0082, 0.314, 0.9648], ["F", "8f", 0.245, 0.0271, 0.627]], "relaxed_in": "r²SCAN+U (U = 1 eV on V)", "starting_structure": "a calculated one from the Alexandria database"}, "values": {"mean_charges_e": {"Y": 2.41, "V": 1.64, "F": -0.81}, "mean_basin_volumes_Å3": {"Y": 12.3, "V": 10.9, "F": 16.2}}, "ground_state": {"method": "r²SCAN+U", "program": "our DFT code", "energy_above_hull_meV_per_atom": 69, "magnetic_order": "antiferromagnetic", "kind_of_order_is_decided_in_this_method": false}, "notes_on_the_results": {"notes": ["The remaining notes are on the crystal's structure and ground state.", "The magnetic order is undecided, since the lowest states are too close to rank with confidence.", "The gap depends on the order: in r²SCAN+U and on the same k-points, another state, with a net moment of 3.0 μB per formula unit, has a gap that is 0.31 eV narrower."]}, "run_times": {"this_property": ["Our DFT code, r²SCAN+U single point with Bader charges (14 atoms, 192 k-points, spin-polarised): 53 s on 16 vCPUs (AMD EPYC)."]}}